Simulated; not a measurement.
{"formula": "Ru2Si3", "space_group": "Pbcn", "property": "relaxed structure and ground state", "method": {"name": "LDA", "program": "dft", "in_general": "The crystal is relaxed with density functional theory in a plane-wave PAW code, using LDA, the local density approximation, with spin. DFT starts from a learned potential's guess (PET-MAD or PET-OMat) where that lies near the starting structure, and from the starting structure too where the guess goes far. A few collinear magnetic orders are tried wherever a moment survives, and the relaxation keeps the starting symmetry unless such an order lowers it. All this is at 0 K, for perfectly ordered crystals, without zero-point energy, spin–orbit coupling, a Hubbard U or long-range dispersion forces.", "caveats": ["Its PAW files were made for PBE, and in tests two programs' LDA formation energies typically differed by 0.01 eV per atom, and by 0.02 in oxides."]}, "structure": {"cell": {"a": 10.965, "b": 8.885, "c": 5.488}, "sites": [["Ru", "4c", 0, 0.0406, 0.25], ["Ru", "4c", 0, 0.5751, 0.25], ["Ru", "8d", 0.246, 0.1874, 0.2357], ["Si", "8d", 0.0736, 0.2074, 0.9445], ["Si", "8d", 0.1303, 0.393, 0.3948], ["Si", "8d", 0.1801, 0.0632, 0.5866]], "relaxed_in": "LDA", "starting_structure": "a calculated one from the Materials Project", "before_relaxation": {"space_group": "Pbcn", "cell": {"a": 11.091, "b": 8.951, "c": 5.543}, "sites": [["Ru", "4c", 0, 0.0399, 0.25], ["Ru", "4c", 0, 0.5762, 0.25], ["Ru", "8d", 0.2456, 0.1878, 0.2369], ["Si", "8d", 0.0741, 0.2056, 0.9418], ["Si", "8d", 0.1321, 0.3962, 0.3963], ["Si", "8d", 0.1797, 0.0628, 0.5868]]}}, "values": {"volume_Å3_per_atom": 13.37, "density_g_per_cm3": 7.12, "formation_energy_eV_per_atom": -0.69, "band_gap_eV": 0.53, "least_direct_gap_eV": 0.53, "magnetic_order": "none"}, "notes_on_the_results": {"notes": ["Relaxed Ru₂Si₃: space group Pbcn, 40 atoms in the primitive cell, 13.37 Å³ per atom, 7.12 g/cm³", "Neighbours: Ru1 has 8 Si at 2.36 to 2.71 Å and 4 Ru (2 at 2.84 and 2 at 3.00 Å). Ru2 has 6 Si (2 at 2.30, 2 at 2.35 and 2 at 2.43 Å) and 4 Ru (2 at 2.96 and 2 at 3.05 Å). Ru3 has 7 Si at 2.33 to 2.50 Å and 4 Ru (3 at 2.96 and 1 at 3.00 Å). Si1 has 5 Ru at 2.35 to 2.58 Å and 3 Si (1 at 2.62, 1 at 2.68 and 1 at 2.78 Å). Si2 has 4 Ru at 2.30 to 2.43 Å and 2 Si at 2.71 and 2.78 Å. Si3 has 5 Ru at 2.33 to 2.71 Å and 4 Si (1 at 2.62, 1 at 2.71 and 2 at 2.78 Å).", "Formation energy: −0.690 eV per atom, from hcp Ru (space group P6_3/mmc) and Si (space group Fd-3m).", "Magnetism: no moments survive from a start with parallel spins.", "Band gap (LDA): 0.53 eV, direct, at Γ."]}, "run_times": {"this_calculation": ["The learned potential PET-MAD, first guess at the structure, which DFT may not use (40 atoms): 13 s on 4 vCPUs (AMD EPYC).", "LDA single point (40 atoms, 24 k-points, spin-polarised): 2.5 min on 4 vCPUs (Intel Xeon).", "LDA single point, 2 runs (40 atoms): 12 s (96 k-points) and 19 s (90 k-points) on 16 vCPUs.", "LDA relaxation (40 atoms, 32 k-points, 6 steps): 14 s on 16 vCPUs (AMD EPYC).", "LDA single point with band energies (40 atoms, 54 k-points, bands at 68 k-points): 41 s on 16 vCPUs (Intel Xeon).", "LDA single point with band energies (40 atoms, 54 k-points, bands at 4 k-points): 1.7 min on 4 vCPUs (Intel Xeon).", "Together these used 41 vCPU-minutes."]}}